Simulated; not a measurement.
{"formula": "K3V2MoO8", "space_group": "P-3m1", "property": "altermagnetism and spin splitting", "method": {"name": "r²SCAN+U (U = 1 eV on V and 2.7 eV on Mo)", "program": "dft", "known_error": "Its classing of a given order agreed with a second analysis for all 137 antiferromagnets in our tests, so it is as sure as the calculated order and structure."}, "notes": ["These values belong to the calculated collinear order, which may well not be the real one, and another order would have others.", "The remaining notes are on the crystal's structure and ground state.", "The gap in r²SCAN+U may be too narrow, but a U on Mo or W can also open a gap in a crystal that is really a metal.", "r²SCAN+U can choose the wrong magnetic order, or give one to a crystal that really has none."], "caution": "The crystal's structure or ground state is in some doubt; see the notes after the results.", "structure": {"cell": {"a": 5.742, "c": 7.408}, "sites": [["K", "1a", 0, 0, 0], ["K", "2d", "1/3", "2/3", 0.3198], ["V", "2d", "1/3", "2/3", 0.752], ["Mo", "1b", 0, 0, 0.5], ["O", "2d", "1/3", "2/3", 0.9744], ["O", "6i", 0.1701, 0.8299, 0.669]], "relaxed_in": "r²SCAN+U (U = 1 eV on V and 2.7 eV on Mo)", "starting_structure": "a calculated one from the Alexandria database"}, "values": {"is_altermagnet": false, "largest_spin_moment_within_a_sphere_μB": 1.66}, "ground_state": {"method": "r²SCAN+U", "program": "dft", "energy_above_hull_meV_per_atom": 0, "magnetic_order": "antiferromagnetic"}, "notes_on_the_results": {"notes": ["In the calculated order, spins are opposed in 2/3 of the Mo–Mo pairs at 5.74 Å and in all at 7.41 Å. The real crystal's pattern can be another.", "It isn't an altermagnet, since a translation takes one spin's atoms to the other's, which makes the two spins' bands the same at every k-point. None of the orders that were searched is one.", "The remaining notes are on the crystal's structure and ground state.", "A non-collinear magnetic order, of which none was calculated, is likely to be lower."]}}